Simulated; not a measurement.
{"formula": "CaP6N12H4", "space_group": "Cmce", "property": "relaxed structure and formation energy", "method": {"name": "r²SCAN", "program": "dft", "known_error": "On compounds other than oxides and halides in our tests, it missed measured formation enthalpies by 0.06 eV per atom and volumes by 1.6% on average. Its competing phases and elements may have used any of our builds. Put on one zero, their energies agreed within 0.13 meV per atom in nine of ten, but about one magnetic run in fifty ended in another state."}, "notes": ["A learned potential took the relaxation's first steps, and DFT finished it. No distortion of lower symmetry was looked for, except any that an order of spins or orbitals brings, so the crystal may be unstable against one.", "The hull is built from a list of measured and predicted phases of these elements, in the same method. Most of those were relaxed by a learned potential and then loosely by DFT, which in a few left the potential's cell as it was.", "A label such as P1 counts that element's sites, in the structure's order.", "The formation energy is relative to fcc Ca, black P (measured enthalpies usually start from red P or else from white P, which lies higher), N₂ molecules and H₂ molecules.", "Our list of phases has no other structure of this formula, so none was compared.", "The gap in r²SCAN is typically 20 to 30% too narrow, by our tests."], "structure": {"cell": {"a": 8.618, "b": 4.91, "c": 22.331}, "sites": [["Ca", "4a", 0, 0, 0], ["P", "8f", 0, 0.0816, 0.2869], ["P", "16g", 0.164, 0.0051, 0.5936], ["N", "8f", 0, 0.0998, 0.4311], ["N", "8f", 0, 0.0968, 0.7725], ["N", "16g", 0.1501, 0.009, 0.3307], ["N", "16g", 0.1946, 0.185, 0.0728], ["H", "16g", 0.2548, 0.001, 0.6904]], "relaxed_in": "r²SCAN", "before_relaxation": {"source": "a calculated one from the Materials Project", "space_group": "Cmce", "cell": {"a": 8.732, "b": 4.951, "c": 22.466}, "sites": [["Ca", "4a", 0, 0, 0], ["P", "8f", 0, 0.0802, 0.2865], ["P", "16g", 0.1638, 0.0048, 0.5945], ["N", "8f", 0, 0.0958, 0.4304], ["N", "8f", 0, 0.0983, 0.7725], ["N", "16g", 0.1496, 0.0109, 0.33], ["N", "16g", 0.1966, 0.1867, 0.0734], ["H", "16g", 0.2495, 0.0305, 0.6922]]}}, "values": {"formation_energy_eV_per_atom": -0.681, "energy_above_hull_meV_per_atom": 0, "cohesive_energy_eV_per_atom": 4.56, "band_gap_eV": 4.78, "gap_is_direct": true, "least_direct_gap_eV": 4.78, "density_g_per_cm3": 2.8, "volume_Å3_per_atom": 10.27, "magnetic_order": "none", "dimensions_of_bonding": 3, "is_polar": false, "nearest_neighbours_Å": {"N–H": 1.02, "P–N": 1.59, "Ca–N": 2.5}, "neighbours": {"Ca": "6 N (2 at 2.50 and 4 at 2.51 Å) [CaN₆ octahedron, angles 83 to 97°; 2 more N at 3.32 Å]", "P1 and P2": "4 N at 1.59 to 1.70 Å", "N1 and N4": "2 P at 1.60 to 1.61 Å (124 to 126° apart) and 1 Ca at 2.50 to 2.51 Å", "N2": "2 P at 1.59 and 1.61 Å (135° apart)", "N3": "1 H at 1.02 Å and 2 P at 1.66 and 1.70 Å (P–N–P 131°)", "H": "1 N at 1.02 Å, facing 1 N at 2.32 Å (N–H···N 169°)"}, "lowest_mixture_of_other_formulas": [{"formula": "PN2H", "space_group": "P2_12_12_1", "share_of_atoms": 0.696, "formation_energy_eV_per_atom": -0.476, "structure_is_from": "the Materials Project"}, {"formula": "CaP2N4", "space_group": "Ama2", "share_of_atoms": 0.304, "formation_energy_eV_per_atom": -1.043, "structure_is_from": "our own calculations"}], "energy_above_that_mixture_meV_per_atom": -32}, "notes_on_the_results": {"notes": ["Through its 6 N, Ca shares corners with 12 P. Through its 4 N, P1 shares corners with 4 P (P–N–P 131 to 135°). Through its 4 N, P2 shares corners with 3 Ca and 4 P (P–N–P 124 to 131°).", "The relaxed crystal is itself among the listed phases, one from the Materials Project, and the Materials Project or the COD lists a sample in its space group.", "No moments survive from a start with parallel spins.", "The band gap is direct, at Γ."]}, "run_times": {"relaxation_and_ground_state": ["The learned potential PET-MAD, first guess at the structure, which DFT may not use (46 atoms): 15 s on 4 vCPUs (AMD EPYC).", "r²SCAN single point, 2 runs (46 atoms): 12 s (25 k-points, spin-polarised) and 17 s (96 k-points) on 16 vCPUs (AMD EPYC).", "r²SCAN relaxation (46 atoms, 25 k-points, 7 steps): 14 s on 16 vCPUs (AMD EPYC).", "r²SCAN single point with band energies, 2 runs (46 atoms, 25 k-points): 10 s (bands at 11 k-points) and 25 s (bands at 55 k-points) on 16 vCPUs (AMD EPYC).", "Together these used 22 vCPU-minutes."]}}